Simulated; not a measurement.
{"formula": "Tl3VCl6", "space_group": "P2_1/c", "property": "magnetic ordering temperature, exchange couplings and magnons", "method": {"name": "r²SCAN+U+rVV10 (U = 1 eV on V) fit to collinear orders' energies, with a classical Monte Carlo", "program": "The DFT code and UppASD 6.0.2", "known_error": "On oxides and fluorides with a U it was mostly too low, and came within a quarter of the measured ordering temperature for 7 of 9 in our first test but only 1 of 11 in a second, where it gave 0.1 to 2 times the measured one, and it was far too high for a ferromagnetic iodide."}, "notes": ["These values belong to the calculated collinear order, which may well not be the real one, and another order would have others.", "The couplings are from the energies of collinear orders, with the relaxed crystal held. 13 runs were made, in cells of up to 40 atoms. The k-meshes have 12 to 24 points.", "The Curie–Weiss temperature is much rougher than an ordering temperature, and can have the wrong sign where couplings compete.", "With the same couplings, quantum spins S would have mean-field and Curie–Weiss temperatures (S + 1)/S times as large as these classical ones.", "With a U the couplings and magnons may still be too strong. Classical spins order too low, which can hide that in the temperature.", "The values leave out spin–orbit coupling.", "The remaining notes are on the crystal's structure and ground state.", "In our tests on five chlorides and bromides, the gap in r²SCAN with a U was up to 1.5 eV too narrow.", "r²SCAN+U+rVV10 can choose the wrong magnetic order, or give one to a crystal that really has none."], "caution": "Some of these results are doubtful; see the notes after them.", "structure": {"cell": {"a": 6.808, "b": 8.02, "c": 11.843, "beta": 120.17}, "sites": [["Tl", "2a", 0, 0, 0], ["Tl", "4e", 0.2012, 0.084, 0.7486], ["V", "2d", 0.5, 0, 0.5], ["Cl", "4e", 0.1689, 0.1483, 0.4673], ["Cl", "4e", 0.2944, 0.7422, 0.4362], ["Cl", "4e", 0.4006, 0.0532, 0.2784]], "relaxed_in": "r²SCAN+U+rVV10 (U = 1 eV on V)", "starting_structure": "a calculated one from the Alexandria database"}, "values": {"curie_temperature_K": null}, "ground_state": {"method": "r²SCAN+U+rVV10", "program": "dft", "energy_above_hull_meV_per_atom": 19, "magnetic_order": "ferromagnetic", "kind_of_order_is_decided_in_this_method": false}, "notes_on_the_results": {"notes": ["The fit is too poor for any of the figures below to be given as a value. Such a misfit comes from couplings of more than two spins, from orbitals that are filled differently in different orders, or from longer couplings than could be fitted.", "They are fitted to E = −Σ J e·e over pairs of unit vectors, so a positive J favours parallel spins. There are 4 couplings, out to 8.0 Å, which take in those of longer bonds. Of the couplings, 1 is too small to tell from none, and taken as none. The fit misses the energies by 0.02 meV per spin, where those energies span 0.31 meV per spin. The spins are V 2.0 μB, by the orders' net moments.", "The chief couplings in meV, each with the first atom's number of such neighbours: V–V +0.08 (2 at 6.81 Å), +0.02 (4 at 7.15 Å), +0.03 (4 at 7.55 Å).", "All of one atom's couplings add up to: V +0.36 meV.", "In the model this order is stable against every small turn, so no spiral, canting or other order lies lower.", "In a classical Monte Carlo (UppASD) it orders at 1.0 K, against 1.4 K in mean field. The Curie–Weiss temperature is +1.4 K for these classical spins.", "Magnons, by UppASD's linear spin-wave theory without anisotropy: their band is 0.57 meV wide, and the stiffness D of ħω = Dq² is 2.7 meV Å², the geometric mean of three principal values that run from 1.6 to 5.1. That is an exchange stiffness A of 0.01 pJ/m.", "The remaining notes are on the crystal's structure and ground state.", "The magnetic order is undecided, since the lowest states are too close to rank with confidence.", "The gap depends on the order: in r²SCAN+U+rVV10 and on the same k-points, another state, with opposed spins and no net moment, has a gap that is 0.17 eV wider."]}, "run_times": {"this_property": ["r²SCAN+U+rVV10 single point, 13 runs (spin-polarised): from 19 s (20 atoms, 24 k-points) to 40 s (40 atoms, 12 k-points) on 16 vCPUs (Intel Xeon), summing to 6.6 min.", "UppASD, classical Heisenberg Monte Carlo temperature scan with the model's ground state and spin waves (2 spins and 10 couplings per cell, supercells of some thousands of spins): 16 s on 16 vCPUs (Intel Xeon).", "Together these used 1.8 vCPU-hours."]}}